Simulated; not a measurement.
{"formula": "K3GeO3(NH2)", "space_group": "P-1", "property": "elastic stiffness", "method": {"name": "r²SCAN, from the stresses under strains of about 1% with the atoms relaxed, at 0 K", "program": "dft", "known_error": "In our tests of r²SCAN on semiconductors and insulators without moments, the bulk modulus was typically 6% from the measured one (167 crystals), and the shear modulus 4%, mostly too high (57)."}, "notes": ["The constants are the independent ones, in Voigt's notation, with x along a and y in the plane of a and b.", "The first three moduli are a polycrystal's, as Hill's means of Reuss's and Voigt's bounds, and they give the sound speeds and the Debye temperature. The hydrostatic bulk modulus is a single crystal's, in the limit of zero pressure. The minimum conductivity is Cahill's estimate of what vibrations alone would carry in the same solid fully disordered, at high temperature, and isn't the crystal's.", "An elastically stable crystal can still have unstable vibrations.", "The remaining notes are on the crystal's structure and ground state.", "The gap in r²SCAN is typically 20 to 30% too narrow, by our tests."], "values": {"bulk_modulus_GPa": 35.1, "shear_modulus_GPa": 16.9, "young_modulus_GPa": 43.6, "poisson_ratio": 0.29, "elastically_stable": true, "elastic_constants_GPa": {"C11": 69.8, "C12": 22.3, "C13": 24.6, "C22": 61.4, "C23": 28.0, "C33": 52.6, "C44": 18.7, "C55": 18.8, "C66": 15.7, "C14": -6.9, "C15": -2.6, "C16": 3.6, "C24": -10.8, "C25": -1.8, "C26": -0.3, "C34": -7.3, "C35": -0.6, "C36": 3.4, "C45": 3.5, "C46": -2.2, "C56": -5.4}, "density_g_per_cm3": 2.86, "hydrostatic_bulk_modulus_GPa": 33.0, "bulk_modulus_bounds_GPa": [33.0, 37.1], "shear_modulus_bounds_GPa": [15.8, 17.9], "universal_anisotropy_index": 0.77, "bulk_over_shear_modulus": 2.08, "young_moduli_along_x_y_z_GPa": [55.8, 42.1, 35.7], "linear_compressibilities_along_x_y_z_per_TPa": [8.38, 10.2, 11.7], "longitudinal_sound_speed_km_per_s": 4.49, "transverse_sound_speed_km_per_s": 2.43, "mean_sound_speed_km_per_s": 2.71, "debye_temperature_K": 329, "minimum_lattice_thermal_conductivity_W_per_m_K": 0.86}, "structure": {"cell": {"a": 6.36, "b": 6.663, "c": 7.18, "alpha": 96.88, "beta": 102.04, "gamma": 91.74}, "sites": [["K", "2i", 0.1522, 0.1969, 0.4831], ["K", "2i", 0.2176, 0.5216, 0.8702], ["K", "2i", 0.2638, 0.0889, 0.0285], ["Ge", "2i", 0.2904, 0.7039, 0.3076], ["O", "2i", 0.0676, 0.8477, 0.2386], ["O", "2i", 0.2237, 0.4442, 0.2418], ["O", "2i", 0.4951, 0.2192, 0.7925], ["N", "2i", 0.356, 0.7486, 0.5821], ["H", "2i", 0.4019, 0.8976, 0.6318], ["H", "2i", 0.4866, 0.6686, 0.6344]], "relaxed_in": "r²SCAN", "starting_structure": "a calculated one from the Materials Project"}, "ground_state": {"method": "r²SCAN", "program": "dft", "energy_above_hull_meV_per_atom": 0, "magnetic_order": "none"}, "run_times": {"this_property": ["r²SCAN relaxation in a fixed cell for the elastic constants, 13 runs (20 atoms, 75 k-points): from 17 s (4 steps) to 25 s (6 steps) on 16 vCPUs (AMD EPYC), summing to 4.7 min."]}}